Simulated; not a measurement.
{"formula": "BaFe2AsN2", "space_group": "P2_1/m", "property": "plasma frequency and Fermi velocity", "method": {"name": "r²SCAN", "program": "The DFT code and BoltzTraP2 26.3.1", "known_error": "In our tests on 28 metals, its plasma frequencies missed the measured ones by 13% in the median and were mostly too high, most of all in the magnets Fe and FeSn, at 1.7 and 2.6 times the measured."}, "notes": ["BoltzTraP2 interpolated the bands from 364 irreducible k-points. The sums over the Fermi surface are at 300 K, without spin–orbit coupling. The plasma frequency is Drude's, unscreened. All electrons are taken to have one mean free path λ, which isn't calculated. Correlations that make electrons heavier are left out.", "These are the figures of the magnetic order that is given, and can change much with that order.", "The remaining notes are on the crystal's structure and ground state.", "r²SCAN can give a metal moments that are too large, or that the real one lacks, and can choose the wrong order."], "caution": "The crystal's structure or ground state is in some doubt; see the notes after the results.", "structure": {"cell": {"a": 6.422, "b": 4.931, "c": 7.344, "beta": 110.5}, "sites": [["Ba", "2e", 0.1797, 0.25, 0.3493], ["Fe", "4f", 0.3608, 0.5001, 0.8096], ["As", "2e", 0.7016, 0.25, 0.9332], ["N", "2e", 0.1565, 0.25, 0.722], ["N", "2e", 0.6182, 0.25, 0.3533]], "relaxed_in": "r²SCAN", "starting_structure": "a calculated one from the Alexandria database"}, "values": {"plasma_frequency_eV": 1.63, "rms_fermi_velocity_1e5_m_per_s": 2.34, "resistivity_times_mean_free_path_1e-16_ohm_m2": 46.5, "lowest_plasma_frequency_eV": 0.64, "highest_plasma_frequency_eV": 2.57, "resistivity_times_mean_free_path_along_best_axis_1e-16_ohm_m2": 20.0, "resistivity_times_mean_free_path_along_worst_axis_1e-16_ohm_m2": 232}, "ground_state": {"method": "r²SCAN", "program": "dft", "energy_above_hull_meV_per_atom": 72, "magnetic_order": "antiferromagnetic"}, "notes_on_the_results": {"notes": ["The plasma frequency is 2.57 eV along b, 0.99 normal to the ab plane and 0.64 along a, with a root mean square of 1.63. On their own k-mesh, these sums have 0.34 states per eV and atom at the Fermi level.", "The resistivity times λ is 20.0 × 10⁻¹⁶ Ω m² along b, 98.0 at 10° from the normal to the ab plane and 232 at 10° from a, with a harmonic mean of 46.5.", "The remaining notes are on the crystal's structure and ground state.", "Without a U, r²SCAN may turn an insulating nitride with moments into a metal: in our tests HSE06 opened a gap of over 0.3 eV in 12 of 40 such metals."]}, "run_times": {"this_property": ["r²SCAN single point with band energies, 5 runs (24 atoms, 240 k-points, spin-polarised): from 63 s (bands at 52 k-points) to 3.3 min (bands at 320 k-points) on 16 vCPUs (AMD EPYC), summing to 13 min.", "BoltzTraP2, band interpolation and Boltzmann transport, 3 runs (24 atoms, 12 bands): from 2 s (52 irreducible k-points) to 3 s (364 irreducible k-points) on 4 vCPUs (Intel Xeon), summing to 8 s.", "Together these used 3.4 vCPU-hours."]}}